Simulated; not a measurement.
{"formula": "MgAl2TeS6", "space_group": "C2/c", "property": "lattice thermal conductivity", "of": {"temperature_K": 600}, "method": {"name": "the phonons' Boltzmann equation with three-phonon, four-phonon and isotope scattering, and wave-like tunnelling between branches, on forces from r²SCAN", "program": "The DFT code, phono3py 4.13 and FourPhonon 1.3, with our own scripts for the force constants", "known_error": "In our test of r²SCAN near 300 K on 7 crystals with such strongly damped phonons, it was typically a factor of 1.4 from the measured value, and mostly too low."}, "notes": ["The crystal is taken as perfectly ordered, and any mixing of its elements on one kind of site, as in a solid solution, would usually lower the conductivity, and greatly if their masses differ widely.", "The conductivity is a mean over directions, for the perfect lattice as it is at 0 K, whether or not that survives to this temperature.", "The force constants were fitted to the forces in 70 randomly displaced supercells, with Born charges found by perturbation theory with r²SCAN.", "The strongest bonds set the cubic forces' share, which says little of a loosely held atom.", "The carriers' medians are weighted by the heat that each mode carries, and that of the free path needn't be the product of the other two. These medians follow whichever modes still carry the heat, so more scattering can raise them.", "Branches are counted from the lowest at each wavevector.", "The phonons' mesh has 350 wavevectors, and a listed mode's share of the heat is that of all its equivalent wavevectors together. The modes nearest Γ also stand for the longer waves that the mesh misses, so their shares, and those of the lowest frequencies, depend on the mesh. The four-phonon rates are sampled at random, so the lifetime and share of a mode that is scattered mostly that way can be far off.", "Tunnelling between branches is in the conductivity, and is left out of the shares of the heat and of the medians.", "An element's sites are numbered in the order in which the structure lists them.", "Wavevectors q are in the reciprocal axes of the conventional cell.", "The values leave out spin–orbit coupling.", "The remaining notes are on the crystal's structure and ground state.", "The gap in r²SCAN is typically 20 to 30% too narrow, by our tests."], "caution": "Some of these results are doubtful; see the notes after them.", "values": {"conductivity_W_per_m_K": 1.6, "conductivity_by_axis_W_per_m_K": {"a": 1.5, "b": 1.4, "c": 1.8}, "principal_conductivities_W_per_m_K": [1.4, 1.5, 1.9], "isotopically_pure_conductivity_W_per_m_K": 1.6, "conductivity_in_100_nm_grains_W_per_m_K": 1.2, "conductivity_by_axis_within_one_100_nm_grain_W_per_m_K": {"a": 1.1, "b": 0.96, "c": 1.6}, "frequency_below_which_heat_is_carried_in_100_nm_grains_cm-1": {"50%": 49, "90%": 214}, "percent_of_heat_by_the_lowest_three_branches_in_100_nm_grains": 66, "lattice_thermal_diffusivity_mm2_per_s": 0.84, "isochoric_heat_capacity_MJ_per_m3_K": 1.85, "heat_carriers": {"median_free_path_nm": 25, "median_speed_km_per_s": 2.7, "median_lifetime_ps": 8.3, "percent_of_heat_capacity_that_carries_half_the_heat": 0.41}, "frequency_below_which_heat_is_carried_cm-1": {"50%": 42, "90%": 177}, "percent_of_heat_by_frequency_cm-1": {"0 to 50": 63, "50 to 100": 19, "100 to 150": 6, "150 to 200": 4, "200 to 250": 2, "250 to 300": 1, "300 to 350": 1, "over 350": 4}, "percent_of_heat_by_branch": {"1": 26, "2": 29, "3": 20, "4": 2, "5": 1, "6": 1, "7 to 60": 21}, "modes_that_carry_the_most_heat": [{"branch": 3, "at": "q = (0, 1/5, 0)", "equivalent_wavevectors": 2, "frequency_cm-1": 31, "speed_km_per_s": 4.8, "lifetime_ps": 24, "percent_of_heat": 4.5}, {"branch": 2, "at": "q = (0, 1/5, 0)", "equivalent_wavevectors": 2, "frequency_cm-1": 20, "speed_km_per_s": 3.2, "lifetime_ps": 52, "percent_of_heat": 4.2}, {"branch": 1, "at": "q = (1/5, 0, 0)", "equivalent_wavevectors": 2, "frequency_cm-1": 17, "speed_km_per_s": 2.9, "lifetime_ps": 57, "percent_of_heat": 3.3}, {"branch": 3, "at": "q = (1/5, 0, 0)", "equivalent_wavevectors": 2, "frequency_cm-1": 31, "speed_km_per_s": 5.3, "lifetime_ps": 17, "percent_of_heat": 3.2}, {"branch": 1, "at": "q = (1/5, 1/5, 0)", "equivalent_wavevectors": 4, "frequency_cm-1": 24, "speed_km_per_s": 2.8, "lifetime_ps": 27, "percent_of_heat": 2.9}, {"branch": 2, "at": "q = (1/5, 0, 0)", "equivalent_wavevectors": 2, "frequency_cm-1": 17, "speed_km_per_s": 3.1, "lifetime_ps": 35, "percent_of_heat": 2.4}, {"branch": 3, "at": "q = (1/5, 1/5, 0)", "equivalent_wavevectors": 4, "frequency_cm-1": 43, "speed_km_per_s": 4.5, "lifetime_ps": 8.5, "percent_of_heat": 2.4}, {"branch": 3, "at": "q = (0, 0, 1/7)", "equivalent_wavevectors": 2, "frequency_cm-1": 43, "speed_km_per_s": 5.3, "lifetime_ps": 8.3, "percent_of_heat": 2.2}], "heat_capacity_weighted_anharmonic_linewidth_percent_of_frequency": 4.5, "cubic_forces_at_classical_thermal_displacements_percent_of_harmonic": 25, "four_phonon_percent_of_heat_carrying_phonons_scattering": 17, "tunnelling_percent_of_conductivity": 22}, "structure": {"cell": {"a": 12.347, "b": 10.736, "c": 6.716, "beta": 103.91}, "sites": [["Mg", "4e", 0, 0.097, 0.25], ["Al", "8f", 0.1971, 0.4074, 0.248], ["Te", "4e", 0, 0.7339, 0.25], ["S", "8f", 0.1082, 0.0951, 0.6358], ["S", "8f", 0.1354, 0.2234, 0.112], ["S", "8f", 0.1393, 0.4331, 0.5367]], "relaxed_in": "r²SCAN", "starting_structure": "a calculated one from the Alexandria database"}, "ground_state": {"method": "r²SCAN", "program": "dft", "energy_above_hull_meV_per_atom": 74, "magnetic_order": "none"}, "notes_on_the_results": {"notes": ["The direction of the lowest principal value lies along b.", "The conductivity would be 18% higher without four-phonon scattering, and unchanged in the relaxation-time approximation.", "Our own correction for the longest sound waves, which phono3py's mesh samples poorly, gives 14% of the conductivity.", "The grains' walls are taken to scatter every phonon. The conductivity in grains includes 0.34 W/(m K) of tunnelling, which was calculated again with the walls' scattering added to the modes' widths. The values by axis within one grain include tunnelling.", "Tunnelling isn't calculated again for the mean values without four-phonon scattering and with one isotope of each element, but is held at 0.34 W/(m K).", "By the fitted force constants, the lowest optical mode at Γ is 63 cm⁻¹, moving the atoms mostly along c, with 68% of its kinetic energy on Te and 21% on S; and the lowest mode of the waves that double the cell, at q = (1/2, 1/2, 0), is 48 cm⁻¹, moving the atoms mostly along c, with 48% of its kinetic energy on Te and 36% on S (18% on S1 and 13% on S2). A mode can be low because its atoms are heavy, so these shares needn't show which atom is held most loosely.", "At 600 K its phonons are strongly damped. Heat then also shifts their frequencies, which is left out, and can change the value by a third or more.", "A separate calculation of its harmonic spectrum, by frozen waves, found no imaginary mode at its own wavevectors."]}, "run_times": {"this_property": ["Drawing of randomly displaced supercells: 2 s on 4 vCPUs (Intel Xeon).", "r²SCAN single point, 74 runs: from 5 s (60 atoms, 6 k-points) to 48 s (100 atoms, 2×2×2 k-mesh) on 16 vCPUs, summing to 20 min.", "r²SCAN DFPT permittivity and Born charges with their ground state (20 atoms, 40 k-points, further k-points of its own for the field's response): 52 s on 16 vCPUs (Intel Xeon).", "phono3py and FourPhonon, phonon Boltzmann transport with three-phonon scattering and randomly sampled four-phonon processes, after a fit of force constants to given forces (20 atoms, 350 three-phonon q-points): 4.7 min on 16 vCPUs (AMD EPYC).", "Together these used 6.7 vCPU-hours."]}}